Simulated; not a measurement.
{"formula": "C12H22N10O8", "space_group": "P-1", "property": "band gap", "method": {"name": "HSE06, without phonons or spin–orbit coupling, but for the values that name the coupling", "program": "dft", "known_error": ""}, "notes": ["Coordinates of k are in the reciprocal axes of the conventional cell."], "structure": {"cell": {"a": 6.305, "b": 7.412, "c": 9.514, "alpha": 99.26, "beta": 92.37, "gamma": 91.96}, "sites": [["C", "2i", 0.0187, 0.2451, 0.1467], ["C", "2i", 0.1494, 0.2843, 0.2817], ["C", "2i", 0.1704, 0.8463, 0.8433], ["C", "2i", 0.2007, 0.8754, 0.6947], ["C", "2i", 0.214, 0.3548, 0.9482], ["C", "2i", 0.2618, 0.8739, 0.9833], ["H", "2i", -0.0075, 0.7362, 0.5259], ["H", "2i", 0.0974, 0.0665, 0.3907], ["H", "2i", 0.1658, 0.4286, 0.3274], ["H", "2i", 0.1534, 0.4367, 0.8714], ["H", "2i", 0.1752, 0.814, 0.2655], ["H", "2i", 0.2369, 1.016, 0.6803], ["H", "2i", 0.3063, 0.2273, 0.2759], ["H", "2i", 0.3117, 0.2489, 0.8942], ["H", "2i", 0.3094, 0.441, 0.0329], ["H", "2i", 0.3186, 0.7872, 0.642], ["H", "2i", 0.3389, 0.824, 0.3933], ["O", "2i", 0.1833, 0.4564, 0.6061], ["O", "2i", 0.1914, 0.8509, 0.3692], ["O", "2i", 0.4034, 0.2382, 0.5578], ["O", "2i", 0.4842, 0.4678, 0.7272], ["N", "2i", 0.0172, 0.1839, 0.3757], ["N", "2i", 0.0369, 0.2724, 0.0109], ["N", "2i", 0.1328, 0.7997, 0.0707], ["N", "2i", 0.3582, 0.3893, 0.6312], ["N", "2i", 0.4451, 0.9655, 0.0444]], "relaxed_in": "r²SCAN+rVV10", "starting_structure": "a measured one from the Crystallography Open Database"}, "values": {"band_gap_eV": 2.97, "gap_type": "indirect", "valence_top_at": "zone-boundary point k = (0.5, 0, 0)", "conduction_bottom_at": "zone-boundary point k = (0, 0.5, 0)", "least_direct_gap_eV": 3.26, "least_direct_gap_at": "zone-boundary point k = (0, 0, 0.5)", "band_gap_with_spin_orbit_eV": 2.97}, "ground_state": {"method": "r²SCAN+rVV10", "program": "dft", "energy_above_hull_meV_per_atom": 373, "band_gap_eV": 2.11, "magnetic_order": "none"}, "notes_on_the_results": {"notes": ["Spin–orbit coupling doesn't change the gap in r²SCAN on this structure, and so is taken not to change HSE06's.", "The remaining notes are on the crystal's structure and ground state.", "Its volume ends 5% smaller than in the measured structure from which it began. The calculation leaves out thermal and zero-point expansion."]}, "run_times": {"this_property": ["HSE06 single point with band energies (52 atoms, 24 k-points, bands at 4 k-points): 31 s on 32 vCPUs (Intel Xeon).", "r²SCAN single point, 2 runs (52 atoms): 9 s (24 k-points) and 16 s (90 k-points) on 16 vCPUs (Intel Xeon).", "r²SCAN single point with band energies, 2 runs (52 atoms, 24 k-points): 10 s (bands at 52 k-points) and 35 s (bands at 115 k-points) on 16 vCPUs.", "r²SCAN+SOC single point with band energies (52 atoms, 24 k-points, with a search for the band edges over many further k-points): 16 s on 16 vCPUs (AMD EPYC).", "Together these used 39 vCPU-minutes.", "Of these, the runs added for a study of the band edges with spin–orbit coupling (methods run: r²SCAN, r²SCAN+SOC) used 23 vCPU-minutes.", "A calculation may also rest on runs that weren't added for it."]}}